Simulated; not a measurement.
{"formula": "Ni6PdAl", "space_group": "P4/mmm", "property": "magnetic ground state among collinear orders", "method": {"name": "r²SCAN", "program": "dft", "known_error": "On metals of V to Ni other than oxides and halides in our tests, it told rightly whether a magnet has a net moment or is an antiferromagnet in 82 of 96, made strong magnets' net moments 14% too large on average, and gave moments to 13 of 22 that have no magnetic order. Its competing phases and elements may have used any of our builds. Put on one zero, their energies agreed within 0.13 meV per atom in nine of ten, but about one magnetic run in fifty ended in another state."}, "notes": ["The moments are spins alone, and a site's is that within a sphere whose radius is about 0.4 of its atom's shortest bond.", "A label such as Ni1 counts that element's sites, in the structure's order.", "Moments that are too large can reverse the polarisation's sign, as they do in iron.", "In our tests r²SCAN made most magnetic metals' net moments too large, a few by over half. A weak moment can be several times too large, and even a large one may not be real."], "caution": "Some of these results are doubtful; see the notes after them.", "values": {"magnetic_order": "ferromagnetic", "kind_of_order_is_decided_in_this_method": true, "net_moment_μB_per_formula_unit": 3.4, "magnetisation_T": 0.44, "site_moments_μB": {"Ni1": 0.72, "Ni2": 0.57, "Ni3": 0.57, "Pd": 0.21, "Al": -0.04}, "spin_polarisation_at_fermi_level_percent": -62, "list_of_orders": [{"order": "parallel spins", "energy_meV_per_magnetic_atom": 0}, {"order": "spins opposed in none of the Ni2–Ni3 pairs at 2.48 Å, none of the Ni1–Ni2 pairs at 3.56 Å and half of the Ni1–Ni1 pairs at 3.57 Å (0.4 to 0.7 μB on only 2/3 of the Ni)", "energy_meV_per_magnetic_atom": 37}, {"order": "spins opposed in half of the Ni3–Ni3 pairs at 2.53 Å and all of the Ni1–Ni1 pairs at 3.57 Å (0.4 μB on only 5/6 of the Ni)", "energy_meV_per_magnetic_atom": 41}]}, "structure": {"cell": {"a": 3.574, "c": 7.112}, "sites": [["Ni", "1a", 0, 0, 0], ["Ni", "1b", 0, 0, 0.5], ["Ni", "4i", 0, 0.5, 0.2574], ["Pd", "1c", 0.5, 0.5, 0], ["Al", "1d", 0.5, 0.5, 0.5]], "relaxed_in": "r²SCAN", "starting_structure": "a calculated one from the Materials Project"}, "ground_state": {"method": "r²SCAN", "program": "dft", "energy_above_hull_meV_per_atom": 96}, "notes_on_the_results": {"notes": ["By their coarse meshes of k-points, the list's energies can be several meV off.", "The polarisation is averaged over about 0.1 eV, and is negative since it favours the minority spin.", "This is the lowest state found from 15 collinear starts. The list's distances and energies, per Ni, are from rougher runs with fewer k-points, on the structure relaxed from parallel spins. With the two compared states relaxed and with the full k-points, the best other state lies 35 meV per Ni higher. The list leaves out further states, from +43 up."]}}